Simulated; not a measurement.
{"formula": "SrMg3TiN4", "space_group": "I4_1/a", "property": "point defect", "of": {"defect": "Al on Ti's site"}, "method": {"name": "HSE06 supercell at one k-point, with the atoms held where r²SCAN left them after a search in PBEsol, and corrected for its size", "program": "VASP 6.6.1, with our DFT code for the band gap and the permittivities, and pydefect 0.10.1 for the correction", "known_error": "Only two deep acceptors' levels were checked, which were 0.06 and 0.13 eV deeper than measured; it binds localised holes less deeply than our study in r²SCAN, by up to 2 eV in the widest gaps."}, "notes": ["Charges from +1 to −1 were calculated, in a supercell of 72 atoms whose images lie 10.8 Å apart. There, at one mean-value k-point, away from Γ, VASP relaxed eight defect structures with PBEsol, and then, with r²SCAN, the best at each charge that the defect held. A relaxation stops, often at its first step in the second functional, once it is predicted to gain under 4 meV more in the first or 8 meV in the second, and that gain is counted. One that runs out of steps may have up to 50 meV left. The size correction (after Kumagai and Oba) uses a static permittivity of 15 to 22 by axis.", "Only the nearest neighbours are listed, so longer bonds may be left out.", "The remaining notes are on the crystal's structure and ground state.", "The gap in r²SCAN is typically 20 to 30% too narrow, by our tests."], "caution": "Some of these results are doubtful; see the notes after them.", "structure": {"origin_choice": 2, "cell": {"a": 11.845, "c": 13.731}, "sites": [["Sr", "16f", 0.2446, 0.0042, 0.3155], ["Mg", "16f", 0.0158, 0.4021, 0.8177], ["Mg", "16f", 0.023, 0.4083, 0.5596], ["Mg", "16f", 0.0237, 0.4078, 0.0626], ["Ti", "16f", 0.0273, 0.4205, 0.31], ["N", "16f", 0.0631, 0.0862, 0.4276], ["N", "16f", 0.0657, 0.0787, 0.1943], ["N", "16f", 0.0758, 0.0759, 0.6864], ["N", "16f", 0.0848, 0.0837, 0.9422]], "relaxed_in": "r²SCAN", "starting_structure": "a guess, made by putting other elements into another crystal's structure, and relaxing or resizing it with learned potentials"}, "values": {"host_band_gap_eV": 3.59, "stable_charges": [0, -1], "further_charges_may_be_stable": true, "transition_levels": [{"charges": "0/-1", "above_valence_band_eV": 0.47, "below_conduction_band_eV": 3.13}]}, "ground_state": {"method": "r²SCAN", "program": "our DFT code", "energy_above_hull_meV_per_atom": 0, "magnetic_order": "none"}, "notes_on_the_results": {"notes": ["VASP then ran HSE06 on three of the defect's structures and on the perfect cell, with the atoms held. Those are the states that were stable in r²SCAN or might become so, and the hybrid hasn't tested any other charge. The valence-band top is the perfect cell's highest level, moved by r²SCAN's step from its k-point to the true top, and the gap of 3.6 eV is HSE06's by our DFT code.", "As the Fermi level rises through the gap, the defect's charge goes from 0 to −1. (0/−1) lies 0.47 eV above the valence-band top and 3.13 eV below the conduction-band bottom. No positive state was found to be stable in the gap (but no starting structure put a second hole into the first one's distortion).", "Counting from the valence-band top, the study from r²SCAN's energies, in the same gap, has (0/−1) at 0.66 eV. That study's energy at a charge of 0 isn't plain r²SCAN's, whose self-interaction tends to spread a carrier. The trapped hole's energy is taken from its orbital, as calculated in the same structure without that carrier.", "At a charge of −1, it has 4 N at 1.91 to 1.96 Å, where Ti had 4 N at 1.93 Å. At a charge of 0, with one unpaired electron and 69% of the atoms' spin on two N, it has 4 N at 1.89 to 1.95 Å, where Ti had 4 N at 1.93 Å.", "With self-interaction taken out, the study in r²SCAN traps a hole 0.66 eV from the valence-band top, at a charge of 0. Methods can differ by half an eV or more on such a carrier, even on one structure.", "HSE06 often makes so wide a gap too narrow, by a few tenths of an eV or, in the widest, by over 2 eV, so levels may lie further from one edge or both than is given, and one just inside the true gap may be missed."]}, "run_times": {"this_property": ["Our DFT code, r²SCAN single point (72 atoms, 16 k-points): 14 s on 16 vCPUs (Intel Xeon).", "Our DFT code, HSE06 single point with band energies (72 atoms, 2×2×2 k-mesh, bands at 2 k-points): 4.5 min on 32 vCPUs (Intel Xeon).", "Our DFT code, r²SCAN single point with band energies (72 atoms, 3×3×3 k-mesh, bands at 4 k-points): 13 s on 16 vCPUs (AMD EPYC).", "Our DFT code, r²SCAN DFPT Γ-point phonons, permittivity and Born charges with their ground state (72 atoms, 16 k-points, further k-points of its own for the field's response): 10 min on 16 vCPUs (Intel Xeon).", "pydefect, finite-size charge corrections, 14 runs: 2 to 4 s each on 4 vCPUs, summing to 31 s.", "Its runs, timed or not, include those on the perfect crystal, and the semilocal search for the defect's structures."]}}